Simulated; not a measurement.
{"formula": "CsReO4", "space_group": "Pnma", "property": "elastic stiffness", "method": {"name": "r²SCAN, from the stresses under strains of about 1% with the atoms relaxed, at 0 K", "program": "dft", "known_error": "In our tests of r²SCAN on semiconductors and insulators without moments, the bulk modulus was typically 6% from the measured one (167 crystals), and the shear modulus 4%, mostly too high (57)."}, "notes": ["The constants are the independent ones, in Voigt's notation, with x along a and y in the plane of a and b.", "The first three moduli are a polycrystal's, as Hill's means of Reuss's and Voigt's bounds, and they give the sound speeds and the Debye temperature. The hydrostatic bulk modulus is a single crystal's, in the limit of zero pressure. The minimum conductivity is Cahill's estimate of what vibrations alone would carry in the same solid fully disordered, at high temperature, and isn't the crystal's.", "An elastically stable crystal can still have unstable vibrations.", "The values leave out spin–orbit coupling.", "The remaining notes are on the crystal's structure and ground state.", "The gap in r²SCAN is typically 20 to 30% too narrow, by our tests."], "structure": {"cell": {"a": 5.719, "b": 6.04, "c": 14.295}, "sites": [["Cs", "4c", 0.0267, 0.25, 0.1286], ["Re", "4c", 0.4543, 0.25, 0.882], ["O", "4c", 0.1266, 0.25, 0.5187], ["O", "4c", 0.1615, 0.25, 0.9136], ["O", "8d", 0.0134, 0.0163, 0.6836]], "relaxed_in": "r²SCAN", "starting_structure": "a calculated one from the Materials Project"}, "values": {"bulk_modulus_GPa": 16.5, "shear_modulus_GPa": 7.5, "young_modulus_GPa": 19.4, "poisson_ratio": 0.3, "elastically_stable": true, "elastic_constants_GPa": {"C11": 20.8, "C12": 15.5, "C13": 7.3, "C22": 31.4, "C23": 12.7, "C33": 31.1, "C44": 6.3, "C55": 9.4, "C66": 7.3}, "density_g_per_cm3": 5.15, "hydrostatic_bulk_modulus_GPa": 15.8, "bulk_modulus_bounds_GPa": [15.8, 17.1], "shear_modulus_bounds_GPa": [7.1, 7.8], "universal_anisotropy_index": 0.56, "bulk_over_shear_modulus": 2.21, "young_moduli_along_x_y_z_GPa": [13.1, 18.0, 25.9], "linear_compressibilities_along_x_y_z_per_TPa": [36.8, 4.98, 21.5], "longitudinal_sound_speed_km_per_s": 2.26, "transverse_sound_speed_km_per_s": 1.2, "mean_sound_speed_km_per_s": 1.34, "debye_temperature_K": 146, "minimum_lattice_thermal_conductivity_W_per_m_K": 0.35}, "measured": ["Measured: density 4.99 g/cm³ (orthorhombic H0_4)."], "ground_state": {"method": "r²SCAN", "program": "dft", "energy_above_hull_meV_per_atom": 0, "magnetic_order": "none"}, "run_times": {"this_property": ["r²SCAN relaxation in a fixed cell for the elastic constants, 7 runs (24 atoms, 40 k-points): from 9 s (1 step) to 39 s (5 steps) on 16 vCPUs (Intel Xeon), summing to 3.0 min."]}}